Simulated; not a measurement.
{"formula": "MgCo4Zn8", "space_group": "I4/mmm", "property": "relaxed structure and formation energy", "method": {"name": "r²SCAN", "program": "dft", "known_error": "On magnetic metals in our tests, it missed measured formation enthalpies by 0.08 eV per atom and volumes by 2% on average. Its competing phases and elements may have used any of our builds. Put on one zero, their energies agreed within 0.13 meV per atom in nine of ten, but about one magnetic run in fifty ended in another state."}, "notes": ["A learned potential took the relaxation's first steps, and DFT finished it. No distortion of lower symmetry was looked for, except any that an order of spins or orbitals brings, so the crystal may be unstable against one.", "The hull is built from a list of measured and predicted phases of these elements, in the same method. Most of those were relaxed by a learned potential and then loosely by DFT, which in a few left the potential's cell as it was.", "In our tests the cohesive energies of 22 transition metals missed by 0.4 eV per atom on average, and a compound carries its elements' errors in proportion.", "The states at the Fermi level are averaged over about 0.1 eV.", "A label such as Zn1 counts that element's sites, in the structure's order.", "The formation energy is relative to hcp Mg, ferromagnetic fcc Co (lower in r²SCAN than its usual form) and hcp Zn.", "Our list of phases has no other structure of this formula, so none was compared.", "r²SCAN puts the magnetic metals Cr, Fe and Co too low in energy beside many of their compounds, so one that has been made can seem unstable, most of all where that element is among its competing phases. In our tests, the formation energies of CoSb, Co₂P, Zr₂Co, HfCo₂, FeGe, FeSi and Cr₃Si lay about 0.1 to 0.2 eV per atom above measured ones, but those of Pt's alloys with Cr or Fe (CrPt₃, FePt, FePt₃ and Fe₃Pt) lay about as far below.", "r²SCAN can give a metal moments that are too large, or that the real one lacks, and can choose the wrong order."], "caution": "Some of these results are doubtful; see the notes after them.", "structure": {"cell": {"a": 8.515, "c": 4.893}, "sites": [["Mg", "2a", 0, 0, 0], ["Co", "8f", 0.25, 0.25, 0.25], ["Zn", "8i", 0.3286, 0, 0], ["Zn", "8j", 0.2764, 0.5, 0]], "relaxed_in": "r²SCAN", "before_relaxation": {"source": "a calculated one from the Alexandria database", "space_group": "I4/mmm", "cell": {"a": 8.507, "c": 5.031}, "sites": [["Mg", "2a", 0, 0, 0], ["Co", "8f", 0.25, 0.25, 0.25], ["Zn", "8i", 0.3274, 0, 0], ["Zn", "8j", 0.2759, 0.5, 0]]}}, "values": {"formation_energy_eV_per_atom": -0.059, "energy_above_hull_meV_per_atom": 32, "cohesive_energy_eV_per_atom": 2.55, "band_gap_eV": 0.0, "states_at_fermi_level_per_eV_per_atom": 0.29, "unenhanced_sommerfeld_coefficient_mJ_per_K2_per_mol_of_atoms": 0.69, "density_g_per_cm3": 7.33, "volume_Å3_per_atom": 13.64, "magnetic_order": "ferromagnetic", "kind_of_order_is_decided_in_this_method": false, "net_moment_μB_per_formula_unit": 5.57, "dimensions_of_bonding": 3, "is_polar": false, "nearest_neighbours_Å": {"Co–Co": 2.45, "Co–Zn": 2.47, "Mg–Zn": 2.8}, "neighbours": {"Mg": "12 Zn (4 at 2.80 and 8 at 3.10 Å) and 8 Co at 3.25 Å", "Co": "2 Co at 2.45 Å, 8 Zn (4 at 2.47 and 4 at 2.54 Å) and 2 Mg at 3.25 Å [distorted icosahedron]", "Zn1": "4 Co at 2.54 Å, 9 Zn at 2.60 to 3.20 Å and 1 Mg at 2.80 Å", "Zn2": "4 Co at 2.47 Å, 6 Zn (2 at 2.60, 2 at 2.69 and 2 at 2.77 Å) and 2 Mg at 3.10 Å [distorted icosahedron]"}, "lowest_mixture_of_other_formulas": [{"formula": "Co2Zn3", "space_group": "P4_132", "share_of_atoms": 0.769, "formation_energy_eV_per_atom": -0.069, "structure_is_from": "our own calculations"}, {"formula": "MgZn2", "space_group": "P6_3/mmc", "share_of_atoms": 0.231, "formation_energy_eV_per_atom": -0.165, "structure_is_from": "the Materials Project"}], "energy_above_that_mixture_meV_per_atom": 32}, "notes_on_the_results": {"notes": ["The relaxed crystal is itself among the listed phases, one from Alexandria.", "The magnetic order is undecided, since the lowest states are too close to rank with confidence."]}, "run_times": {"relaxation_and_ground_state": ["The learned potential PET-OMat, first guess at the structure, which DFT may not use (13 atoms): 11 s on 4 vCPUs (AMD EPYC).", "r²SCAN single point, 3 runs (13 atoms): from 11 s (256 k-points, light settings) to 19 s (256 k-points, spin-polarised, light settings) on 4 vCPUs (AMD EPYC), summing to 45 s.", "r²SCAN single point, 12 runs (spin-polarised): from 10 s to 41 s (both of those: 13 atoms, 256 k-points, light settings) on 16 vCPUs (AMD EPYC), summing to 5.0 min.", "r²SCAN relaxation, 2 runs (spin-polarised): 19 s (13 atoms, 256 k-points, 5 steps) and 82 s (26 atoms, 108 k-points, 6 steps) on 16 vCPUs (AMD EPYC).", "r²SCAN relaxation, with its SCF unconverged (13 atoms, 256 k-points, spin-polarised): 2.3 min on 16 vCPUs (AMD EPYC).", "r²SCAN relaxation (13 atoms, 256 k-points, spin-polarised, 2 steps): 6.8 min on 16 vCPUs (AMD EPYC).", "r²SCAN single point with band energies (13 atoms, 500 k-points, bands at 140 k-points, spin-polarised): 24 s on 16 vCPUs (AMD EPYC).", "Together these used 4.4 vCPU-hours."]}}